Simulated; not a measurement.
{"formula": "Lu2TiO5", "space_group": "Cmcm", "property": "electric field gradients and quadrupole couplings", "method": {"name": "r²SCAN", "program": "dft", "known_error": "In our tests on 74 crystals, 83 quadrupole couplings of various elements lay typically 10% from the measured ones, and within 25% four times in five, though small ones can be far off."}, "notes": ["The gradients are for atoms at rest. Vzz is the tensor's principal value of largest size. A coupling is the size of eQVzz/h, for the isotope's tabulated quadrupole moment Q (Stone, IAEA, INDC(NDS)-0833, 2021). A site's number counts its element's sites in the structure's order.", "Spin–orbit coupling is left out, which can move the gradients at and beside Lu. In our tests it moved some heavy elements' by next to nothing, and Bi's in Bi₂Se₃ by over half.", "The remaining notes are on the crystal's structure and ground state.", "In a wide-gap oxide of Ti, V, Nb, Ta, Mo or W, the gap in r²SCAN is typically 0 to 15% below the measured edge of absorption, by our tests."], "caution": "The crystal's structure or ground state is in some doubt; see the notes after the results.", "values": {"sites": {"Lu": {"Vzz_1e21_V_per_m2": 15.7, "asymmetry": 0.09, "isotope": "175Lu", "quadrupole_coupling_size_MHz": 1325, "highest_NQR_line_MHz": 284}, "Ti": {"Vzz_1e21_V_per_m2": 5.84, "asymmetry": 0.4, "Vzz_axis": "along a", "isotope": "49Ti", "quadrupole_coupling_size_MHz": 34.9, "highest_NQR_line_MHz": 7.36}, "O1": {"Vzz_1e21_V_per_m2": 3.68, "asymmetry": 0.63, "isotope": "17O", "quadrupole_coupling_size_MHz": 2.28, "highest_NQR_line_MHz": 0.642}, "O2": {"Vzz_1e21_V_per_m2": -2.19, "asymmetry": 0.68, "isotope": "17O", "quadrupole_coupling_size_MHz": 1.35, "highest_NQR_line_MHz": 0.378}, "O3": {"Vzz_1e21_V_per_m2": -1.57, "asymmetry": 0.66, "isotope": "17O", "quadrupole_coupling_size_MHz": 0.974, "highest_NQR_line_MHz": 0.273}}}, "structure": {"cell": {"a": 4.001, "b": 10.754, "c": 10.31}, "sites": [["Lu", "8f", 0, 0.1428, 0.0691], ["Ti", "4c", 0, 0.8278, 0.25], ["O", "4c", 0, 0.2734, 0.25], ["O", "8f", 0, 0.0501, 0.6226], ["O", "8f", 0, 0.292, 0.5904]], "relaxed_in": "r²SCAN", "starting_structure": "a calculated one from the Materials Project"}, "ground_state": {"method": "r²SCAN", "program": "dft", "energy_above_hull_meV_per_atom": 64, "magnetic_order": "none"}, "notes_on_the_results": {"notes": ["The remaining notes are on the crystal's structure and ground state.", "The crystal lies 64 meV per atom above another structure of this formula, one from the Materials Project in space group Pnma."]}, "run_times": {"this_property": ["r²SCAN single point with electric field gradients (16 atoms, 180 k-points): 21 s on 4 vCPUs (AMD EPYC)."]}}